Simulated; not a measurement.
{"material": "amorphous SiO₂/largely crystalline HfO₂ with an oxide layer of Ra, at 3.6×10¹⁴ cations/cm²", "family": "thinner and thicker dipole layers between amorphous silica and largely crystalline hafnia", "design": {"dopant": "Ra", "codopant": null, "share": 50, "cations": 4}, "added_cations_1e14_per_cm2": {"Ra": 3.63}, "method": "Learned potentials made this structure. NEP89 quenched the two films, and PET-MAD relaxed them, and then, with every mass set to 25 u, melted the middle of the stack at 5000 K, held it at 3200 K for 4.5 ps, cooled it to 1400 K in 9 ps and then to 100 K, and relaxed it. r²SCAN at 500 eV (PAW, Γ point, dipole correction) then relaxed it for up to 12 steps, towards 0.12 eV/Å. Atoms tagged 0 stayed where the potentials put them, and those tagged 2 moved as one body. The undoped stacks' and crystalline oxides' values were calculated beforehand in the DFT code, with the same PAW files. A threshold shift is the vacuum step of a blank, which is the same stack with a layer of HfO₂, less this stack's. The blank's layer has as many cations as this one. What HSE06 adds to the blank is taken from a blank with eight. No cell was tested for whether bonds still join the silica to the hafnia.", "check_against_measurements": "At this dose the method failed its check. With La, Al and Y, mean shifts from the blank were 0.165 V off, where predicting no shift gives 0.166, though the three came out in the measured order. From the stack with no layer, which wasn't the check's zero, they were 0.05 V off. The measured values were interpolated or scaled from other doses, and the other elements and quantities are unchecked at this one. No measured shift was compared for Ra.", "limits": "There is no silicon channel, gate metal or fixed charge, and the layer was put at the interface by hand. The potentials have no explicit long-range electrostatics. PET-MAD's energies favour large dipoles more than r²SCAN's do, so it probably exaggerates differences between layers. The slab's free faces can set its gap. The melt's height is fixed by an assumed volume for each oxide, which the added thickness mostly repeats.", "note": "This is one small glass. Its step scatters from glass to glass by 0.6 to 1.2 V, depending on the layer, so only the mean of many is a prediction. A state's shares are as the DFT code divides it among the atoms, and another division would give other shares.", "zero_of_the_shifts": "The blank only adds HfO₂ to HfO₂, which should shift nothing, yet its vacuum step lies 0.21 ± 0.05 V from that of the stack with no layer, for an unknown cause. So the zero of these shifts is unsure by about that much, and those from the blank were mostly more negative than the measured ones.", "threshold_shift_of_all_cells_V": {"mean": -0.875, "standard_error": 0.082, "cells": 128, "mean_from_the_stack_with_no_layer": -0.662}, "r2SCAN": {"vacuum_step_hafnia_less_silica_eV": -1.3, "slab_gap_eV": 3.778, "highest_filled_state_shares": {"O": 0.91, "Si": 0.02, "Hf": 0.02, "Ra": 0.04}, "lowest_empty_state_shares": {"O": 0.46, "Si": 0.0, "Hf": 0.53, "Ra": 0.01}, "threshold_shift_V": 0.975, "largest_force_left_eV_per_angstrom": 0.17, "dopants": {"Ra": {"effective_coordination_number": 5.27, "oxygen_bond_angstrom": 2.758, "share_of_its_oxygens_on_Si": 0.3, "share_of_its_oxygens_on_Hf": 0.75}}, "Si_O_Si_bridges": 45, "oxygens_on_one_Si": 6, "O_O_bonds": 0}, "structure_from_the_learned_potentials": {"cell_angstrom": [10.5, 10.5, 29.0], "elements": "O Si O O O O Si O O O Si O O O Si O O Si O Si O Si O O O Si O Si Si O Si Si O O O O Si O O O O O Si O O O O O Si Si Si Si O O O O O O O O Si O O Si Si Si O O Si O Si O Hf O O O Hf Hf Hf O O O Hf Hf O O O Hf Hf O O Hf O O O O Hf O O Hf Hf Hf O O O O O O Hf O Hf O O O O O Hf O Hf Hf O Hf O Hf O O O O O O Hf O Hf O O O O O Hf Hf O O O O O O Ra Ra Ra O O Ra", "tags": "10101111011001011011101010001011110111000010000100101010010000010110110022222221112212211212111112211222112221112121212121212121221122121211121111111111", "positions_angstrom": [[8.654, 4.447, 15.228], [9.276, 6.598, 9.119], [1.026, 10.209, 10.34], [2.996, 5.014, 5.402], [7.243, 2.721, 11.037], [9.37, 8.779, 11.428], [0.432, 5.866, 12.621], [0.185, 0.31, 12.682], [1.563, 6.036, 7.133], [8.554, 6.398, 10.547], [0.372, 1.888, 13.034], [9.256, 2.443, 7.687], [2.486, 1.594, 9.127], [7.738, 4.463, 12.852], [8.118, 1.306, 7.576], [8.916, 0.664, 10.827], [4.471, 6.162, 12.377], [5.619, 5.34, 8.673], [3.428, 0.489, 11.45], [2.576, 0.252, 10.075], [5.217, 7.642, 14.303], [3.418, 9.474, 7.656], [5.072, 3.74, 12.244], [8.483, 7.932, 8.601], [4.609, 10.497, 13.736], [4.455, 5.193, 6.105], [5.246, 6.572, 5.743], [1.819, 4.564, 6.47], [6.654, 3.318, 12.394], [4.248, 5.209, 7.763], [4.78, 10.326, 12.091], [1.22, 3.868, 10.556], [9.372, 2.444, 13.431], [0.428, 5.178, 11.118], [0.328, 7.123, 9.066], [5.304, 5.293, 10.213], [10.148, 10.203, 11.274], [2.846, 4.32, 10.806], [0.644, 3.569, 8.974], [4.739, 2.2, 7.819], [10.146, 8.079, 6.692], [4.772, 8.794, 7.08], [8.576, 7.409, 11.807], [6.522, 4.073, 8.154], [7.016, 1.912, 6.542], [3.622, 9.763, 9.259], [6.17, 6.789, 8.201], [6.168, 0.367, 11.357], [5.922, 2.996, 7.063], [5.887, 7.631, 6.828], [7.391, 1.177, 10.583], [8.675, 8.676, 7.175], [1.214, 1.914, 14.433], [8.685, 10.321, 7.224], [0.953, 2.637, 11.651], [0.257, 4.085, 6.367], [2.465, 3.141, 6.991], [1.764, 6.517, 13.096], [2.119, 8.528, 7.509], [7.323, 1.287, 8.99], [10.026, 3.853, 7.82], [3.101, 0.407, 6.923], [5.366, 3.873, 5.803], [5.414, 7.48, 12.672], [0.922, 7.451, 7.572], [9.053, 4.014, 13.758], [0.084, 4.589, 13.599], [9.201, 5.213, 8.22], [4.282, 4.863, 11.367], [4.794, 8.716, 11.862], [3.167, 1.871, 7.671], [7.318, 8.254, 6.338], [9.845, 2.428, 22.068], [8.49, 9.432, 23.529], [3.239, 5.928, 23.538], [8.489, 5.928, 23.53], [9.858, 5.927, 22.061], [7.188, 4.176, 23.168], [9.857, 9.429, 22.06], [5.131, 5.779, 20.001], [4.158, 2.417, 19.653], [0.37, 7.502, 18.234], [1.943, 7.678, 23.168], [7.194, 7.679, 23.16], [2.764, 8.114, 15.864], [8.431, 0.692, 21.578], [6.04, 2.43, 23.596], [5.58, 3.11, 18.054], [9.004, 7.801, 19.148], [3.181, 4.171, 21.587], [6.586, 2.215, 13.541], [1.935, 0.68, 23.176], [8.455, 8.312, 17.202], [7.25, 9.432, 19.381], [4.249, 4.387, 17.44], [0.75, 10.287, 16.928], [7.668, 1.002, 19.726], [0.787, 2.428, 23.598], [5.71, 4.176, 21.784], [5.522, 1.581, 15.01], [4.481, 9.078, 15.582], [4.605, 5.929, 22.066], [0.462, 4.176, 21.785], [6.05, 5.934, 23.588], [1.394, 2.193, 17.755], [8.639, 0.683, 17.927], [3.194, 7.68, 21.584], [5.709, 0.682, 21.784], [4.593, 2.43, 22.075], [6.914, 2.861, 19.74], [3.865, 0.524, 19.136], [4.629, 9.433, 19.991], [6.051, 9.427, 23.59], [9.246, 5.834, 19.882], [5.72, 7.68, 21.772], [9.848, 9.555, 19.899], [7.188, 0.681, 23.167], [6.527, 2.559, 16.384], [4.605, 9.43, 22.068], [2.06, 1.269, 16.152], [3.231, 2.431, 23.556], [5.206, 7.668, 19.198], [8.432, 4.169, 21.579], [7.262, 5.032, 19.902], [0.798, 5.932, 23.592], [5.842, 0.856, 18.385], [3.239, 9.431, 23.54], [9.689, 2.024, 19.839], [0.461, 0.683, 21.785], [3.18, 0.692, 21.589], [7.181, 9.797, 17.381], [9.551, 6.734, 12.906], [1.936, 4.176, 23.174], [8.482, 2.43, 23.547], [2.006, 10.118, 19.183], [0.472, 7.679, 21.775], [3.515, 10.447, 17.0], [8.445, 7.681, 21.574], [0.245, 0.54, 18.823], [1.899, 8.569, 17.691], [5.533, 8.353, 17.196], [0.797, 9.426, 23.591], [3.331, 7.392, 18.502], [7.132, 4.534, 17.999], [7.045, 7.473, 12.405], [6.232, 10.303, 15.665], [2.384, 4.769, 19.163], [2.986, 5.454, 14.987], [7.179, 6.348, 15.947], [7.118, 6.89, 19.004], [3.737, 2.228, 15.545], [9.239, 3.135, 17.165]]}, "structure_after_r2SCAN": {"cell_angstrom": [10.5, 10.5, 29.0], "elements": "O Si O O O O Si O O O Si O O O Si O O Si O Si O Si O O O Si O Si Si O Si Si O O O O Si O O O O O Si O O O O O Si Si Si Si O O O O O O O O Si O O Si Si Si O O Si O Si O Hf O O O Hf Hf Hf O O O Hf Hf O O O Hf Hf O O Hf O O O O Hf O O Hf Hf Hf O O O O O O Hf O Hf O O O O O Hf O Hf Hf O Hf O Hf O O O O O O Hf O Hf O O O O O Hf Hf O O O O O O Ra Ra Ra O O Ra", "tags": "10101111011001011011101010001011110111000010000100101010010000010110110022222221112212211212111112211222112221112121212121212121221122121211121111111111", "positions_angstrom": [[8.794, 4.189, 15.407], [9.276, 6.598, 9.119], [1.043, 10.193, 10.285], [2.996, 5.014, 5.402], [7.292, 2.754, 11.047], [9.424, 8.744, 11.36], [0.45, 5.789, 12.692], [0.223, 0.267, 12.622], [1.563, 6.036, 7.133], [8.591, 6.356, 10.546], [0.361, 1.858, 12.945], [9.256, 2.443, 7.687], [2.486, 1.594, 9.127], [7.709, 4.41, 13.046], [8.118, 1.306, 7.576], [8.932, 0.644, 10.796], [4.516, 6.21, 12.332], [5.619, 5.34, 8.673], [3.449, 0.485, 11.451], [2.589, 0.255, 10.08], [5.423, 7.629, 14.263], [3.418, 9.474, 7.656], [5.101, 3.784, 12.24], [8.483, 7.932, 8.601], [4.691, 10.479, 13.723], [4.455, 5.193, 6.105], [5.246, 6.572, 5.743], [1.819, 4.564, 6.47], [6.666, 3.304, 12.423], [4.248, 5.209, 7.763], [4.824, 10.345, 12.08], [1.231, 3.879, 10.553], [9.344, 2.34, 13.33], [0.462, 5.181, 11.144], [0.328, 7.123, 9.066], [5.319, 5.302, 10.204], [10.171, 10.181, 11.224], [2.87, 4.326, 10.789], [0.644, 3.569, 8.974], [4.739, 2.2, 7.819], [10.146, 8.079, 6.692], [4.772, 8.794, 7.08], [8.647, 7.385, 11.789], [6.522, 4.073, 8.154], [7.016, 1.912, 6.542], [3.622, 9.763, 9.259], [6.17, 6.789, 8.201], [6.181, 0.386, 11.308], [5.922, 2.996, 7.063], [5.887, 7.631, 6.828], [7.418, 1.204, 10.587], [8.675, 8.676, 7.175], [1.254, 1.942, 14.28], [8.685, 10.321, 7.224], [0.949, 2.609, 11.571], [0.257, 4.085, 6.367], [2.465, 3.141, 6.991], [1.798, 6.369, 13.211], [2.119, 8.528, 7.509], [7.323, 1.287, 8.99], [10.026, 3.853, 7.82], [3.101, 0.407, 6.923], [5.366, 3.873, 5.803], [5.495, 7.499, 12.628], [0.922, 7.451, 7.572], [9.047, 3.842, 13.887], [0.006, 4.511, 13.589], [9.201, 5.213, 8.22], [4.297, 4.884, 11.36], [4.85, 8.733, 11.838], [3.167, 1.871, 7.671], [7.318, 8.254, 6.338], [10.352, 2.725, 21.916], [8.997, 9.729, 23.376], [3.746, 6.225, 23.386], [8.997, 6.225, 23.378], [10.365, 6.224, 21.909], [7.696, 4.473, 23.015], [10.365, 9.726, 21.907], [5.553, 6.052, 19.858], [4.628, 2.681, 19.458], [0.785, 7.564, 18.09], [2.45, 7.975, 23.016], [7.702, 7.976, 23.007], [3.137, 8.345, 15.87], [8.938, 0.989, 21.426], [6.547, 2.727, 23.444], [5.999, 3.498, 17.922], [9.416, 8.102, 18.997], [3.689, 4.468, 21.435], [6.531, 2.11, 13.454], [2.442, 0.977, 23.023], [8.906, 8.566, 17.052], [7.822, 9.766, 19.19], [4.612, 4.706, 17.313], [1.174, 10.409, 16.777], [8.184, 1.332, 19.531], [1.295, 2.725, 23.445], [6.218, 4.473, 21.631], [5.525, 1.676, 15.037], [4.873, 9.192, 15.489], [5.113, 6.226, 21.913], [0.969, 4.473, 21.633], [6.557, 6.23, 23.436], [1.672, 2.428, 17.474], [9.156, 1.051, 17.727], [3.701, 7.978, 21.432], [6.216, 0.979, 21.631], [5.1, 2.727, 21.922], [7.419, 3.182, 19.59], [4.402, 0.811, 18.875], [5.138, 9.752, 19.829], [6.558, 9.724, 23.437], [9.671, 6.099, 19.725], [6.228, 7.977, 21.619], [10.403, 9.809, 19.713], [7.695, 0.978, 23.015], [6.492, 2.87, 16.171], [5.112, 9.727, 21.915], [2.305, 1.452, 15.88], [3.738, 2.728, 23.404], [5.638, 7.967, 19.051], [8.939, 4.466, 21.427], [7.657, 5.35, 19.798], [1.305, 6.229, 23.44], [6.385, 1.127, 18.222], [3.746, 9.728, 23.387], [10.197, 2.321, 19.704], [0.969, 0.98, 21.632], [3.688, 0.989, 21.437], [7.694, 10.118, 17.173], [9.598, 6.747, 12.927], [2.444, 4.472, 23.022], [8.989, 2.727, 23.395], [2.532, 10.459, 18.917], [0.979, 7.976, 21.623], [4.083, 10.924, 16.632], [8.952, 7.978, 21.422], [0.69, 0.845, 18.586], [2.246, 8.75, 17.621], [5.995, 8.578, 17.108], [1.305, 9.723, 23.439], [3.738, 7.698, 18.46], [7.49, 4.923, 17.874], [7.113, 7.474, 12.346], [6.608, 10.454, 15.506], [2.883, 5.208, 19.087], [3.462, 5.451, 14.902], [7.677, 6.561, 15.654], [7.554, 7.227, 18.987], [3.763, 2.606, 15.134], [10.035, 4.076, 17.568]]}, "run_times": ["melt and quench of 2 cells with the learned potential PET-MAD, 64 runs (152 atoms): 1,861 to 4,522 s each on 4 vCPUs (AMD EPYC, Intel Xeon).", "r²SCAN relaxation, 128 runs (152 atoms): 225 to 1,373 s each on 16 vCPUs (AMD EPYC, Intel Xeon).", "HSE06 single point, 4 runs (152 atoms): 377 to 443 s each on 16 vCPUs (AMD EPYC)."]}